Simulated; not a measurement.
{"formula": "SbP2O6F", "space_group": "C2/c", "property": "electronic permittivity and Born charges", "method": {"name": "HSE06 perturbation theory, with the ions held, on the structure from r²SCAN", "program": "dft", "known_error": "In our tests of HSE06 on 19 crystals without moments, the electronic permittivity was typically 2% from the measured one, and at worst 35% too low."}, "notes": ["The indices and the reflectance, at normal incidence, hold well below the gap and above the vibrations, and the polarisability is by Clausius and Mossotti's relation. A single permittivity is a mean over directions, and the single index and the reflectance follow from the mean electronic permittivity. The principal indices are listed lowest first, and the birefringence is their spread.", "Tensors have x along a and y in the plane of a and b, and a Born tensor is that of the atom at its site's listed position, with a row for each direction of the field. An element's sites are numbered in the structure's order.", "The values leave out spin–orbit coupling.", "The remaining notes are on the crystal's structure and ground state.", "The gap in r²SCAN is typically 20 to 30% too narrow, by our tests."], "caution": "Some of these results are doubtful; see the notes after them.", "values": {"electronic_permittivity": 2.67, "refractive_index": 1.63, "principal_refractive_indices": [1.588, 1.634, 1.68], "birefringence": 0.091, "reflectance_below_the_gap": 0.058, "electronic_polarisability_Å3_per_formula_unit": 13.1, "electronic_permittivity_tensor": [[2.82, 0, -0.01], [0, 2.52, 0], [-0.01, 0, 2.67]], "born_charges_e": [{"site": "Sb", "mean": 4.47, "tensor": [[5.47, 0, -0.43], [0, 3.48, 0], [-0.37, 0, 4.46]]}, {"site": "P", "mean": 3.9, "tensor": [[3.9, 0.64, 0.22], [-0.78, 4.03, 0.5], [0.04, -0.16, 3.79]]}, {"site": "O1", "mean": -1.87, "tensor": [[-2.68, 1.02, -0.79], [1.2, -1.76, 0.44], [-0.73, 0.53, -1.17]]}, {"site": "O2", "mean": -1.6, "tensor": [[-2.06, -0.89, -0.4], [-0.68, -1.63, -0.36], [-0.37, -0.28, -1.13]]}, {"site": "O3", "mean": -1.84, "tensor": [[-1.3, 0.42, 0.54], [0.39, -2.11, -0.97], [0.57, -1.01, -2.12]]}, {"site": "F", "mean": -1.64, "tensor": [[-1.18, 0, 1.28], [0, -0.54, 0], [1.35, 0, -3.2]]}]}, "structure": {"cell": {"a": 13.266, "b": 11.79, "c": 4.379, "beta": 116.12}, "sites": [["Sb", "4e", 0, 0.2394, 0.25], ["P", "8f", 0.2348, 0.0802, 0.5316], ["O", "8f", 0.1121, 0.1094, 0.4162], ["O", "8f", 0.1782, 0.3378, 0.265], ["O", "8f", 0.2485, 0.4583, 0.7903], ["F", "4e", 0, 0.7906, 0.25]], "relaxed_in": "r²SCAN", "starting_structure": "a calculated one from the Alexandria database"}, "ground_state": {"method": "r²SCAN", "program": "dft", "energy_above_hull_meV_per_atom": 41, "magnetic_order": "none"}, "notes_on_the_results": {"notes": ["The structure's stability wasn't tested in HSE06. In r²SCAN a vibration at Γ is imaginary, at 212i cm⁻¹.", "The remaining notes are on the crystal's structure and ground state.", "The crystal's relaxation moved far from the starting structure."]}, "run_times": {"this_property": ["HSE06 single point (20 atoms, 12 k-points): 20 s on 16 vCPUs (AMD EPYC).", "HSE06 DFPT permittivity and Born charges with their ground state (20 atoms, 12 k-points, further k-points of its own for the field's response): 83 s on 16 vCPUs (Intel Xeon).", "Together these used 27 vCPU-minutes."]}}